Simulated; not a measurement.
{"formula": "BaScCo4P4", "space_group": "P4/mmm", "property": "optical response and colour of a metal", "method": {"name": "r²SCAN", "program": "dft", "known_error": "In our tests on 21 metals, its reflectance near 633 nm missed the measured one by 4 percentage points in the median, but by 19 to 28 in copper, TiN and AuAl₂, and in an earlier test by 38 in VN."}, "notes": ["The spectrum is that of independent particles, without local fields or spin–orbit coupling. The free electrons' damping isn't calculated, but taken as 0.1 eV. The transitions between bands are smeared by 0.1 eV, and their lifetimes, which would smooth peaks and dips, are left out.", "A reflectance is a flat surface's at normal incidence, and the colour is that of its mirror reflection in daylight. They and ε are means over polarisations. The film is free-standing and has that mean ε, and the sunlight is AM1.5G. The sphere is far smaller than the wavelength, and a value for a range is a mean over photon energy.", "These are the figures of the magnetic order that is given, and can change much with that order. The plasma energy and colour can be far off if the moments are false.", "The lowest plasmon is taken as the first energy at which ε₁ rises through zero with an ε₂ under 2, or under 5 if that zero is sharp. The strongest peak of energy loss can lie far higher. Over 8 eV ε₁ often grazes zero, so the plasmon can be many eV wide, and another zero could have counted. Its energy hasn't been tested against measurement.", "The remaining notes are on the crystal's structure and ground state.", "r²SCAN puts the magnetic metals Cr, Fe and Co too low in energy beside many of their compounds, so one that has been made can seem unstable, most of all where that element is among its competing phases.", "r²SCAN can give a metal moments that are too large, or that the real one lacks, and can choose the wrong order."], "caution": "The crystal's structure or ground state is in some doubt; see the notes after the results.", "structure": {"cell": {"a": 3.761, "c": 10.761}, "sites": [["Ba", "1a", 0, 0, 0], ["Sc", "1d", 0.5, 0.5, 0.5], ["Co", "4i", 0, 0.5, 0.2914], ["P", "2g", 0, 0, 0.3935], ["P", "2h", 0.5, 0.5, 0.1835]], "relaxed_in": "r²SCAN", "starting_structure": "a calculated one, made by putting other elements into a structure from the Materials Project or the Crystallography Open Database and relaxing it with the learned potential PET-OMat"}, "values": {"unscreened_plasma_energy_of_free_electrons_eV": 3.63, "least_unscreened_plasma_energy_over_polarisations_eV": 2.29, "polarisation_of_plasmon_and_onset": "across c", "lowest_plasmon_eV": 22.18, "interband_onset_eV": null, "reflectance_percent": {"450 nm": 38, "550 nm": 40, "633 nm": 41, "650 nm": 43}, "permittivity_at_633_nm": {"ε1": 2.1, "ε2": 11}, "interband_ε2": {"0.5 eV": 41, "0.75 eV": 39, "1 eV": 29, "1.25 eV": 20, "1.5 eV": 15, "2 eV": 11, "3 eV": 9.3, "5 eV": 8.6}, "colour_CIELAB": {"L*": 70, "a*": -1, "b*": 2, "C*": 2}, "sunlight_absorbed_by_an_opaque_piece_percent": 48, "daylight_through_a_10_nm_film_percent": 37, "width_of_hyperbolic_range_eV": 0.0, "absorption_of_a_small_sphere_in_water_um2_per_um3": {"400 to 700 nm": 20, "700 to 1350 nm": 8.1}, "mean_interband_ε2_from_800_to_2500_nm": 28}, "ground_state": {"method": "r²SCAN", "program": "dft", "energy_above_hull_meV_per_atom": 22, "magnetic_order": "ferromagnetic", "kind_of_order_is_decided_in_this_method": false}, "notes_on_the_results": {"notes": ["The free electrons' plasma energy is 3.63 eV (4.1 across c and 2.3 along c). The plasmon is given for light polarised across c, where the crystal conducts best. That polarisation's ε₁ first rises through zero at 1.72 eV, but with an ε₂ of 14 that is too damped to count as a plasmon. The lowest zero that is sharp, or has little loss, is the plasmon at 22.18 eV.", "Up to 8 eV, the mean ε₂ of the transitions between bands has a local peak of 9.0 at 4.9 eV. For light polarised across c, the ε₂ of the transitions between bands is already over 1 at 0.3 eV, the lowest energy that is looked at, so no onset is given. A clear window, in which it stays under 1 just above the plasmon, is looked for only where the plasmon lies under 5 eV.", "At 633 nm, by axis, ε is 3.7 + 14i across c and −1.0 + 4.6i along c. Depending on the polarisation, it reflects 43% across c and 36% along c, a contrast of 7 points.", "Between 0.5 and 5 eV, a small sphere of it in water absorbs with its most prominent peak at 1.89 eV, where its cross-section for each volume is 21 μm² per μm³ and ε is −2.7 + 5.0i for the polarisation that absorbs most. By 5 eV that cross-section has risen further, to 48. The sphere's plasmon needs ε₁ near −3.5 and a small ε₂.", "From 6.45 eV to 7.03 eV, ε₁ is negative for one polarisation and positive for another, and that is the widest of several such stretches. But to count as hyperbolic it has to be larger in size than ε₂ in both, and no such range is 0.05 eV wide. Within that stretch it comes nearest at 6.60 eV, where ε is 0.76 + 6.9i across c and −0.56 + 7.6i along c.", "The remaining notes are on the crystal's structure and ground state.", "The magnetic order is undecided, since the lowest states are too close to rank with confidence."]}, "run_times": {"this_property": ["r²SCAN single point with independent-particle optics (10 atoms, 800 k-points, 400-point k-mesh for the optics, 136 bands, k·p interpolation between the k-points, spin-polarised): 72 s on 16 vCPUs (AMD EPYC)."]}}